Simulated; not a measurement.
{"formula": "BiSbO3", "space_group": "Pnnm", "property": "spin–orbit splittings at the band edges", "method": {"name": "r²SCAN with spin–orbit coupling", "program": "dft", "known_error": "In our tests on 11 semiconductors with no atom heavier than tellurium, r²SCAN's split-off energies were typically 5% under the measured ones (in Carrier and Wei, arXiv:cond-mat/0403409), while its gaps are usually too narrow, and its spin splittings have had only one test against measurement (Sakano et al., arXiv:1205.3005)."}, "notes": ["The bands, and so the gap, were made self-consistent with spin–orbit coupling, with no atom moved.", "The crystal has an inversion, which with time reversal keeps every level twofold, so no band's spins are split.", "Coordinates of k are in the reciprocal axes of the conventional cell.", "The remaining notes are on the crystal's structure and ground state.", "Without spin–orbit coupling, a wide gap in r²SCAN+rVV10 of an oxide of Bi is typically within about 10% of the measured edge of absorption.", "With spin–orbit coupling a gap in r²SCAN+rVV10 is usually too narrow, so it needn't be nearer the real one than the gap without."], "caution": "The crystal's structure or ground state is in some doubt; see the notes after the results.", "values": {"r²SCAN_gap_without_the_coupling_eV": 3.22, "r²SCAN_gap_with_the_coupling_eV": 2.89, "valence_top_at": "near k = (0.48, 0, 0.38)", "conduction_bottom_at": "near k = (0.5, 0, 0.34)", "valence_spin_splitting_meV": 0, "valence_spin_splitting_coefficient_α_eV_Å": 0, "conduction_spin_splitting_meV": 0, "conduction_spin_splitting_coefficient_α_eV_Å": 0}, "structure": {"cell": {"a": 5.78, "b": 14.2, "c": 4.263}, "sites": [["Bi", "4g", 0.237, 0.0923, 0], ["Sb", "4g", 0.1883, 0.3554, 0], ["O", "4g", 0.0896, 0.2257, 0], ["O", "4g", 0.1383, 0.5984, 0], ["O", "4g", 0.4032, 0.8751, 0]], "relaxed_in": "r²SCAN+rVV10", "starting_structure": "a guess, made by putting other elements into another crystal's structure, and relaxing or resizing it with learned potentials"}, "ground_state": {"method": "r²SCAN+rVV10", "program": "dft", "energy_above_hull_meV_per_atom": 89, "magnetic_order": "none"}, "notes_on_the_results": {"notes": ["Without the coupling, neither edge is a threefold level that lies clear of the other bands, so no split-off energy is given.", "The remaining notes are on the crystal's structure and ground state.", "The crystal's relaxation began in space group P2_1/c with 20 atoms in the primitive cell, and ended within 0.03 Å of the higher symmetry of space group Pnnm.", "Learned potentials relaxed some other structures of this formula and put them higher, and DFT didn't calculate them, so one may still be lower."]}, "run_times": {"this_property": ["r²SCAN single point (20 atoms, 24 k-points): 15 s on 4 vCPUs (AMD EPYC).", "r²SCAN single point (20 atoms, 112 k-points): 13 s on 16 vCPUs (AMD EPYC).", "r²SCAN single point with band energies, 3 runs (20 atoms, 24 k-points): from 12 s (bands at 35 k-points) to 15 s (bands at 80 k-points) on 16 vCPUs (AMD EPYC), summing to 39 s.", "r²SCAN+SOC single point with band energies (20 atoms, 24 k-points, with a search for the band edges over many further k-points): 50 s on 16 vCPUs (AMD EPYC).", "Together these used 28 vCPU-minutes."]}}